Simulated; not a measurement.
{"material": "amorphous C₆₃B₂₃H₁₄ at 1.916 g/cm³", "family": "covalent amorphous films", "design": {"base": "C", "second": "H", "second_percent": 14, "third": "B", "third_percent": 23, "fourth": null, "fourth_percent": 0, "packing": 66}, "nominal_atomic_percent": {"B": 23.0, "C": 63.0, "H": 14.0}, "method": "One cell of this glass, which learned potentials quenched from the melt and DFT then relaxed. One cell's values scatter about the glass's. Springs hindered gas molecules from forming while it was hot, and where there is Si they also hinder any O from bonding to C or H. The density is an input. So fast a quench leaves far more dangling bonds than a real film has, and the composition may really crystallise or unmix. VASP then calculated the cells in r²SCAN+rVV10 at one k-point, without spin. A cell counts as relaxed if no force is over 0.15 eV/Å. A learned potential proposes how the ions follow a strain or a field, and directions in which it slides are pinned. That can leave one cell's modulus a fifth too high. The moduli are Voigt's averages, an upper bound. Neighbours are counted within 0.4 Å of the sum of their covalent radii but not across four-membered rings, and their means are over the atoms other than hydrogen. The mean bond length averages each kind of bond's median, and leaves out bonds to hydrogen. The formation energy is from the elements' crystals and molecules, whose runs had their own cutoff and k-meshes, with no correction. The electrons' responses are plain r²SCAN's. The spectrum is of independent electrons on a finer mesh, with the empty bands raised by HSE06's shift. The index is at 633 nm, from ε∞ in a finite field, with that spectrum's dispersion. A defect's absorption can pull a cell's index below √ε∞.", "check_against_measurements": {"summary": "Against measurements on deposited films, at their measured densities, this method's mean error, and its root-mean-square error in a change, were: Young's modulus 15% high and 31% (9 cases, and 4 with no value); index 31% high and 76% (10 cases, and 7 with no value); dielectric constant κ 4% low and 23% (13 cases, and 1 with no value). Over amorphous materials of all sorts, they were 1% high and 2% for 50 bond lengths, and 1% high and 13% for 53 coordination numbers. The index did no better than predicting no change. No formation energy or thermal conductivity was compared.", "properties": {"Young's modulus": {"bar": "missed, with an error in a change of 31%, against a bar of 22% and 143% for predicting no change", "least_change_taken_as_resolved": "37%"}, "dielectric constant κ": {"bar": "missed, with an error in a change of 23%, against a bar of 15% and 40% for predicting no change", "least_change_taken_as_resolved": "27%"}, "mean bond length": {"bar": "missed, with an error in a change of 2.7% among films, against a bar of 2% and 22% for predicting no change", "least_change_taken_as_resolved": "4%"}, "mean coordination number": {"bar": "missed, with an error in a change of 13% (15% among films), against a bar of 10% and 69% for predicting no change", "least_change_taken_as_resolved": "17%"}}, "failed": {"refractive index": "an error in a change of 76%, against a bar of 3.5% and 18% for predicting no change"}}, "atoms_in_the_cell": {"B": 25, "C": 69, "H": 15}, "density_g_per_cm3": 1.916, "youngs_modulus_gpa": 166.581, "mean_coordination": 3.33, "mean_bond_length_angstrom": 1.513, "formation_energy_ev_per_atom": 0.366, "pressure_gpa": 2.298, "bulk_modulus_gpa": 111.455, "shear_modulus_gpa": 66.584, "hse06_gap_between_levels_at_gamma_ev": 0.226, "failures": ["It gave no response to a field. Its gap in r²SCAN is under 0.25 eV, which is too narrow for a finite field."], "structure_from_the_learned_potential": {"cubic_cell_side_angstrom": 9.884, "positions_angstrom": {"B": [[3.876, 7.634, 5.238], [9.589, 1.489, 8.062], [3.931, 1.503, 5.763], [0.788, 1.553, 0.915], [3.916, 0.809, 9.654], [7.809, 1.295, 8.401], [8.519, 2.979, 8.159], [4.784, 4.933, 3.377], [6.503, 6.686, 2.475], [6.873, 5.359, 9.812], [7.237, 3.429, 1.902], [9.514, 4.307, 4.902], [5.487, 9.165, 2.059], [1.801, 0.596, 8.698], [5.343, 5.179, 0.833], [0.251, 3.001, 8.935], [2.292, 6.582, 7.517], [9.684, 8.61, 8.018], [2.795, 2.15, 7.205], [9.693, 3.071, 7.118], [8.018, 6.372, 4.532], [2.49, 0.052, 5.344], [3.95, 9.644, 7.384], [5.943, 9.676, 5.344], [4.982, 3.73, 5.126]], "C": [[6.283, 2.9, 9.67], [6.737, 1.364, 7.272], [4.813, 4.215, 8.399], [1.927, 7.861, 8.231], [4.867, 2.618, 6.165], [4.905, 6.472, 8.25], [5.839, 9.023, 0.627], [2.658, 3.732, 7.235], [8.685, 8.055, 9.252], [6.42, 1.297, 3.232], [7.453, 2.049, 9.728], [4.915, 8.997, 8.387], [6.473, 8.473, 4.462], [8.197, 9.682, 6.452], [2.923, 4.536, 1.683], [7.397, 5.681, 3.289], [5.348, 7.685, 8.691], [4.572, 5.214, 4.95], [4.247, 8.094, 3.799], [8.289, 2.616, 0.951], [9.443, 7.212, 0.198], [2.003, 1.085, 1.711], [5.695, 8.03, 3.214], [1.678, 5.35, 1.548], [6.993, 0.464, 6.231], [4.135, 6.215, 5.774], [8.871, 3.555, 9.702], [6.232, 3.897, 0.8], [3.798, 6.022, 7.303], [6.305, 2.611, 2.967], [0.021, 6.349, 6.291], [9.504, 5.821, 0.146], [8.995, 0.169, 7.594], [1.722, 0.942, 3.111], [1.449, 8.96, 8.592], [8.45, 4.96, 9.735], [5.974, 7.701, 0.141], [7.948, 4.436, 2.887], [8.453, 8.409, 5.908], [3.293, 0.678, 1.242], [0.943, 5.235, 0.438], [3.217, 0.989, 8.21], [0.89, 1.95, 3.797], [9.652, 7.813, 6.544], [7.62, 7.813, 4.925], [5.462, 5.346, 8.937], [4.47, 0.083, 5.775], [3.419, 8.909, 6.043], [9.112, 5.689, 5.364], [9.698, 2.604, 3.057], [1.223, 5.733, 6.82], [2.37, 9.834, 3.829], [0.791, 1.595, 9.271], [0.62, 3.479, 5.782], [1.518, 4.354, 6.596], [5.502, 3.004, 8.502], [5.148, 9.777, 9.523], [3.684, 4.566, 7.637], [9.05, 3.75, 3.554], [1.278, 2.309, 5.101], [4.183, 5.412, 1.952], [2.241, 1.528, 5.855], [5.691, 2.289, 7.312], [6.41, 6.588, 0.899], [9.37, 1.911, 1.741], [4.057, 9.764, 2.115], [5.203, 3.403, 3.576], [1.298, 6.201, 2.714], [3.474, 9.148, 3.24]], "H": [[3.078, 3.918, 0.796], [1.646, 5.761, 3.651], [1.762, 7.19, 2.657], [8.358, 8.965, 9.749], [7.861, 7.566, 8.744], [0.34, 7.691, 0.781], [0.627, 8.323, 6.072], [7.245, 0.676, 2.914], [5.673, 0.874, 3.906], [9.01, 0.907, 2.035], [2.748, 3.837, 2.508], [4.288, 2.803, 3.359], [3.887, 6.459, 1.94], [0.222, 6.348, 2.776], [1.351, 4.611, 9.52]]}}, "structure_relaxed_by_dft": {"cubic_cell_side_angstrom": 9.884, "positions_angstrom": {"B": [[3.868, 7.654, 5.26], [9.528, 1.385, 8.216], [3.963, 1.467, 5.897], [0.773, 1.557, 1.009], [3.879, 0.813, 9.711], [7.794, 1.47, 8.423], [8.7, 2.945, 8.093], [4.735, 4.921, 3.443], [6.494, 6.686, 2.496], [6.846, 5.419, 9.747], [7.212, 3.463, 1.944], [9.54, 4.326, 4.896], [5.452, 9.115, 2.059], [1.818, 0.558, 8.795], [5.403, 5.234, 1.145], [0.197, 2.866, 9.095], [2.323, 6.606, 7.49], [9.795, 8.582, 7.939], [2.728, 2.152, 7.289], [9.586, 3.316, 6.88], [8.022, 6.396, 4.534], [2.495, 0.067, 5.377], [3.931, 9.656, 7.41], [5.974, 9.632, 5.393], [4.95, 3.756, 5.191]], "C": [[6.219, 2.948, 9.716], [6.765, 1.324, 7.294], [4.905, 4.276, 8.291], [1.956, 7.872, 8.188], [4.91, 2.606, 6.161], [4.99, 6.515, 8.139], [5.844, 9.021, 0.635], [2.659, 3.743, 7.297], [8.662, 8.009, 9.12], [6.379, 1.3, 3.151], [7.411, 2.134, 9.785], [4.92, 9.038, 8.384], [6.47, 8.464, 4.484], [8.27, 9.672, 6.442], [2.921, 4.506, 1.665], [7.386, 5.694, 3.313], [5.389, 7.735, 8.648], [4.529, 5.217, 4.981], [4.239, 8.077, 3.826], [8.236, 2.607, 1.027], [9.414, 7.195, 0.098], [1.998, 1.118, 1.77], [5.695, 8.009, 3.241], [1.674, 5.319, 1.492], [7.039, 0.451, 6.251], [4.098, 6.236, 5.796], [8.844, 3.542, 9.74], [6.151, 3.927, 0.838], [3.788, 6.054, 7.325], [6.267, 2.624, 2.952], [0.049, 6.354, 6.258], [9.517, 5.798, 0.065], [9.199, 0.13, 7.501], [1.705, 0.927, 3.157], [1.479, 8.939, 8.639], [8.436, 4.941, 9.728], [5.959, 7.725, 0.129], [7.926, 4.445, 2.912], [8.504, 8.426, 5.886], [3.261, 0.688, 1.277], [0.977, 5.226, 0.347], [3.187, 0.991, 8.25], [0.877, 1.943, 3.836], [9.73, 7.809, 6.475], [7.649, 7.825, 4.912], [5.677, 5.399, 8.634], [4.502, 0.048, 5.833], [3.402, 8.903, 6.077], [9.107, 5.689, 5.359], [9.67, 2.592, 3.108], [1.243, 5.751, 6.804], [2.347, 9.816, 3.87], [0.788, 1.515, 9.37], [0.698, 3.518, 5.726], [1.547, 4.375, 6.634], [5.529, 3.034, 8.47], [5.109, 9.793, 9.549], [3.707, 4.59, 7.652], [9.048, 3.764, 3.578], [1.321, 2.324, 5.107], [4.13, 5.416, 2.038], [2.268, 1.544, 5.905], [5.74, 2.288, 7.319], [6.373, 6.568, 0.893], [9.328, 1.896, 1.803], [4.028, 9.727, 2.139], [5.176, 3.38, 3.616], [1.263, 6.164, 2.656], [3.444, 9.117, 3.261]], "H": [[3.12, 3.911, 0.766], [1.572, 5.703, 3.6], [1.761, 7.143, 2.62], [8.312, 8.928, 9.589], [7.902, 7.506, 8.52], [0.227, 7.705, 0.764], [0.719, 8.284, 5.976], [7.204, 0.691, 2.804], [5.648, 0.817, 3.791], [8.981, 0.882, 2.078], [2.715, 3.78, 2.464], [4.257, 2.754, 3.509], [3.83, 6.467, 2.042], [0.185, 6.33, 2.689], [1.423, 4.651, 9.414]]}}, "run_times": ["melt and quenches on learned NEPs in LAMMPS, and an anneal on PET-MAD-S 1.6, 6 runs (109 to 113 atoms): 3,412 to 7,915 s each on 4 vCPUs (AMD EPYC, Intel Xeon).", "r²SCAN+rVV10 relaxation in VASP, 3 runs (109 to 113 atoms): 388 to 802 s each on 16 vCPUs (AMD EPYC, Intel Xeon).", "a step, with no result, 3 runs: 30 to 59 s each on 16 vCPUs (AMD EPYC, Intel Xeon).", "r²SCAN+rVV10 elastic constants in VASP, 3 runs (109 to 113 atoms): 587 to 652 s each on 16 vCPUs (AMD EPYC, Intel Xeon).", "HSE06 levels in VASP, 3 runs (109 to 113 atoms): 72 to 98 s each on 16 vCPUs (AMD EPYC, Intel Xeon).", "r²SCAN optical spectrum in VASP, 3 runs (109 to 113 atoms): 129 to 225 s each on 16 vCPUs (AMD EPYC, Intel Xeon)."]}